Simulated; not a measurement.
{"material": "amorphous Ti₂₇La₂₆Nb₁₉Te₂₈ oxide", "family": "optical oxide films and glasses", "design": {"base": "Ti", "second": "La", "second_percent": 26, "third": "Te", "third_percent": 28, "fourth": "Nb", "fourth_percent": 19}, "nominal_atomic_percent": {"La": 8.77, "Nb": 6.41, "O": 66.27, "Te": 9.44, "Ti": 9.11}, "method": "One cell of this glass, which learned potentials quenched from the melt and DFT then relaxed. One cell's values scatter about the glass's. Springs kept the hot anions from pairing. So fast a quench leaves more disorder than a real glass has, and the composition may really crystallise or unmix. VASP then calculated the cells in r²SCAN+rVV10 at one k-point, without spin. A cell counts as relaxed if no force is over 0.15 eV/Å. A learned potential proposes how the ions follow a strain or a field, and directions in which it slides are pinned. That can leave one cell's modulus a fifth too high. The moduli are Voigt's averages, an upper bound. Neighbours are counted within 1.32 times the cation's usual distance to its three nearest anions, and their means are over the cations. The mean bond length averages each kind of bond's median. The formation energy is from the elements' crystals and molecules, whose runs had their own cutoff and k-meshes, with no correction. The electrons' responses are plain r²SCAN's. The spectrum is of independent electrons on a finer mesh, with the empty bands raised by HSE06's shift. Tauc's line is fitted where α is 30,000 to 200,000 per cm, and no gap is given where it ends well below the cells' lowest transitions. The index is at 633 nm, from ε∞ in a finite field, with that spectrum's dispersion.", "check_against_measurements": {"summary": "Against measurements on dense films and bulk glasses of oxides and oxynitrides, this method's mean error, and its root-mean-square error in a change, were: density 1% low and 5% (45 cases); Young's modulus 18% low and 21% (29 cases); index 1% high and 3% (34 cases); dielectric constant κ 3% low and 37% (76 cases); Tauc gap 13% low and 23% (31 cases, and 1 with no value). Over amorphous materials of all sorts, they were 1% high and 2% for 50 bond lengths, and 1% high and 13% for 53 coordination numbers. No formation energy or thermal conductivity was compared.", "properties": {"density": {"bar": "met", "least_change_taken_as_resolved": "12%"}, "Young's modulus": {"bar": "missed, with an error in a change of 21% (23% among films), against a bar of 11% and 64% for predicting no change", "least_change_taken_as_resolved": "26%"}, "refractive index": {"bar": "missed, with an error in a change of 4.1% among films, against a bar of 3.5% and 19% for predicting no change", "least_change_taken_as_resolved": "7%"}, "dielectric constant κ": {"bar": "missed, with an error in a change of 37% (45% among films), against a bar of 15% and 90% for predicting no change", "least_change_taken_as_resolved": "57%"}, "Tauc gap": {"bar": "missed, with an error in a change of 23%, against a bar of 9% and 39% for predicting no change", "least_change_taken_as_resolved": "26%"}, "mean bond length": {"bar": "missed, with an error in a change of 2.7% among films, against a bar of 2% and 22% for predicting no change", "least_change_taken_as_resolved": "4%"}, "mean coordination number": {"bar": "missed, with an error in a change of 13% (15% among films), against a bar of 10% and 69% for predicting no change", "least_change_taken_as_resolved": "17%"}}}, "atoms_in_the_cell": {"La": 8, "Nb": 6, "O": 65, "Te": 10, "Ti": 9}, "density_g_per_cm3": 5.199, "youngs_modulus_gpa": 71.11, "mean_coordination": 5.697, "mean_bond_length_angstrom": 2.152, "formation_energy_ev_per_atom": -2.696, "static_dielectric_constant": 22.742, "refractive_index": 2.178, "tauc_gap_ev": 3.777, "bulk_modulus_gpa": 52.919, "shear_modulus_gpa": 27.864, "electronic_dielectric_constant": 4.506, "hse06_gap_between_levels_at_gamma_ev": 3.548, "failures": [], "structure_from_the_learned_potential": {"cubic_cell_side_angstrom": 11.155, "positions_angstrom": {"La": [[4.956, 1.256, 11.036], [3.599, 4.961, 2.564], [1.518, 9.677, 0.041], [1.364, 2.25, 0.924], [5.462, 7.736, 0.382], [9.139, 7.951, 9.681], [9.448, 2.944, 7.985], [0.506, 4.871, 5.184]], "Nb": [[2.408, 2.195, 4.876], [4.329, 5.139, 6.56], [9.877, 1.52, 4.205], [7.941, 6.346, 5.83], [0.833, 7.246, 2.558], [9.833, 0.701, 10.419]], "O": [[8.987, 1.137, 5.944], [6.093, 6.195, 6.458], [8.026, 8.528, 0.669], [3.569, 8.753, 10.29], [7.545, 6.068, 4.006], [1.706, 6.056, 1.251], [0.876, 0.665, 7.478], [6.768, 8.521, 2.824], [4.36, 1.722, 4.154], [5.859, 3.597, 10.597], [4.273, 5.734, 0.223], [7.244, 1.68, 7.948], [1.812, 6.201, 3.754], [8.483, 8.269, 5.352], [2.787, 8.664, 4.915], [2.292, 0.203, 4.02], [1.628, 9.046, 2.45], [1.429, 4.843, 10.018], [2.833, 3.902, 5.528], [2.481, 0.588, 9.973], [4.234, 7.308, 2.599], [2.813, 5.391, 7.654], [11.107, 0.345, 0.619], [3.86, 8.105, 7.399], [5.81, 10.173, 0.623], [8.022, 7.044, 7.825], [1.682, 9.348, 8.288], [5.748, 3.791, 2.763], [9.595, 0.452, 8.448], [6.057, 0.302, 6.171], [8.068, 4.668, 6.74], [11.037, 4.171, 0.877], [7.006, 6.102, 1.512], [3.323, 1.402, 6.511], [6.059, 8.726, 9.194], [5.781, 1.04, 2.277], [9.113, 2.34, 10.557], [9.384, 5.908, 11.098], [1.024, 7.018, 6.743], [4.688, 1.645, 8.774], [10.783, 9.881, 9.801], [2.244, 2.98, 3.118], [5.17, 5.287, 8.489], [8.347, 1.396, 3.242], [3.509, 3.129, 0.49], [9.645, 3.581, 4.366], [5.239, 3.461, 6.438], [0.069, 6.811, 9.414], [10.536, 5.687, 3.006], [8.222, 10.951, 10.954], [8.102, 4.352, 9.179], [3.151, 0.35, 1.328], [0.655, 9.592, 5.945], [10.783, 11.039, 3.828], [9.934, 8.962, 7.478], [0.133, 4.385, 7.531], [10.721, 2.347, 2.535], [4.078, 6.112, 4.972], [0.572, 2.237, 5.223], [4.56, 9.825, 3.311], [11.102, 7.676, 0.818], [10.973, 8.243, 4.005], [9.926, 6.328, 5.839], [0.293, 2.095, 9.643], [6.96, 6.273, 10.139]], "Te": [[7.747, 4.751, 11.066], [7.78, 0.113, 7.085], [7.482, 10.227, 1.464], [4.565, 8.097, 4.277], [6.206, 2.278, 3.703], [4.407, 9.398, 8.696], [9.763, 4.027, 2.376], [4.133, 4.331, 10.14], [1.89, 1.77, 8.602], [8.134, 7.226, 2.53]], "Ti": [[1.066, 9.917, 4.092], [2.084, 8.43, 6.714], [3.913, 0.241, 2.947], [0.261, 5.852, 11.144], [0.019, 10.207, 8.013], [10.23, 8.14, 5.781], [6.988, 5.588, 8.258], [5.064, 1.717, 7.059], [1.095, 5.626, 8.382]]}}, "structure_relaxed_by_dft": {"cubic_cell_side_angstrom": 11.215, "positions_angstrom": {"La": [[4.914, 1.196, 11.045], [3.396, 5.026, 2.398], [1.587, 9.643, 11.204], [1.353, 2.154, 0.985], [5.62, 7.673, 0.406], [9.247, 7.884, 9.772], [9.558, 2.952, 8.049], [0.462, 4.919, 5.239]], "Nb": [[2.409, 2.215, 4.924], [4.339, 5.177, 6.558], [9.923, 1.498, 4.188], [7.98, 6.444, 5.93], [0.605, 7.321, 2.518], [9.901, 0.727, 10.507]], "O": [[9.088, 1.239, 6.005], [6.101, 6.197, 6.484], [8.105, 8.725, 0.514], [3.642, 8.747, 10.346], [7.489, 6.241, 4.083], [1.776, 6.652, 1.009], [0.919, 0.627, 7.562], [6.697, 8.503, 2.653], [4.46, 1.659, 4.339], [5.834, 3.489, 10.713], [4.353, 5.712, 0.168], [7.348, 1.695, 8.02], [1.611, 6.083, 3.544], [8.566, 8.349, 5.43], [2.746, 8.698, 4.893], [2.326, 0.197, 4.078], [1.422, 9.138, 2.41], [1.453, 4.841, 10.06], [2.811, 3.947, 5.54], [2.578, 0.489, 9.988], [4.196, 7.332, 2.597], [2.843, 5.432, 7.699], [11.162, 0.286, 0.626], [3.874, 8.188, 7.424], [5.819, 10.233, 0.545], [8.034, 7.058, 7.878], [1.673, 9.367, 8.378], [5.438, 3.966, 2.918], [9.699, 0.459, 8.549], [6.161, 0.384, 6.163], [8.135, 4.726, 6.781], [0.255, 4.427, 1.291], [7.491, 6.153, 1.472], [3.305, 1.422, 6.567], [6.096, 8.515, 9.26], [5.649, 1.221, 2.213], [9.367, 2.467, 10.639], [9.65, 5.526, 10.751], [1.038, 7.075, 6.795], [4.724, 1.711, 8.75], [10.827, 9.912, 9.908], [2.391, 2.836, 3.115], [5.214, 5.244, 8.515], [8.423, 1.24, 3.283], [3.418, 3.14, 0.43], [9.695, 3.623, 4.328], [5.248, 3.491, 6.396], [0.279, 6.978, 9.554], [10.301, 5.861, 3.147], [8.192, 0.083, 11.1], [7.969, 4.156, 9.172], [3.095, 0.309, 1.348], [0.664, 9.65, 6.026], [10.876, 11.085, 3.915], [10.01, 8.969, 7.596], [0.123, 4.507, 7.609], [10.786, 2.364, 2.56], [3.978, 6.215, 5.031], [0.584, 2.318, 5.262], [4.519, 9.895, 3.293], [10.718, 7.507, 0.97], [11.074, 8.283, 4.116], [9.963, 6.388, 5.934], [0.404, 2.047, 9.747], [7.122, 6.186, 10.196]], "Te": [[7.94, 4.635, 11.043], [7.847, 0.185, 7.079], [7.484, 10.291, 1.4], [4.526, 8.131, 4.253], [6.083, 2.423, 3.662], [4.527, 9.353, 8.786], [9.88, 4.102, 2.414], [4.193, 4.281, 10.178], [1.954, 1.717, 8.673], [8.227, 7.354, 2.701]], "Ti": [[1.1, 9.958, 4.123], [2.081, 8.511, 6.766], [3.91, 0.271, 2.96], [0.4, 5.885, 11.163], [0.015, 10.248, 8.116], [10.31, 8.199, 5.871], [7.015, 5.545, 8.289], [5.066, 1.744, 7.031], [1.157, 5.705, 8.432]]}}, "run_times": ["melt and quench on the learned potential PET-MAD-S 1.6 (with VASP's single points, to correct its pressure), 6 runs (98 to 101 atoms): 4,878 to 8,306 s each on 4 vCPUs (AMD EPYC, Intel Xeon).", "r²SCAN+rVV10 relaxation in VASP, 6 runs (98 to 101 atoms): 950 to 1,825 s each on 16 vCPUs (AMD EPYC, Intel Xeon).", "r²SCAN response to a field in VASP, 4 runs (98 to 101 atoms): 3,172 to 4,492 s each on 16 vCPUs (AMD EPYC, Intel Xeon).", "r²SCAN response to a field in VASP (again, by damped steps, as the Born charges had missed their sum rule) (101 atoms): 5,274 s on 16 vCPUs (AMD EPYC).", "r²SCAN+rVV10 force constants in VASP, 4 runs (98 to 101 atoms): 859 to 2,793 s each on 16 vCPUs (AMD EPYC, Intel Xeon).", "r²SCAN+rVV10 elastic constants in VASP, 6 runs (98 to 101 atoms): 1,124 to 3,204 s each on 16 vCPUs (AMD EPYC, Intel Xeon).", "HSE06 levels in VASP, 4 runs (98 to 101 atoms): 489 to 554 s each on 16 vCPUs (AMD EPYC).", "r²SCAN optical spectrum in VASP, 4 runs (98 to 101 atoms): 1,246 to 1,586 s each on 16 vCPUs (AMD EPYC)."]}